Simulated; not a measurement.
{"material": "amorphous As₁₉Se₄₇Te₃₄", "nominal_atomic_percent": {"As": 19.0, "Se": 47.0, "Te": 34.0}, "how_its_cells_were_made": "A learned potential (a NEP) cooled 6 melts of about 100 atoms (starting temperature 1200 K) at 0.7 K/ps, under 0.3 GPa, and another, PET-MAD, annealed them. VASP, in r²SCAN+rVV10 without spin, then relaxed each glass's atoms and volume at 0 K. The melts were cooled under a load, which was chosen to bring six trial glasses near their measured densities. So fast a quench leaves more disorder than a real glass has, and the composition may really crystallise or unmix.", "cell": "Number 3 of 6. One cell's values scatter about the glass's.", "atoms_in_the_cell": {"As": 18, "Se": 46, "Te": 33}, "structure": {"method": "A learned potential's quench, last relaxed in r²SCAN+rVV10 by our DFT code.", "cubic_cell_side_angstrom": 14.543, "positions_angstrom": {"As": [[8.24, 4.45, 4.48], [3.23, 7.48, 0.42], [6.59, 0.39, 3.58], [0.71, 9.02, 13.27], [12.38, 8.46, 4.25], [0.7, 4.79, 5.52], [8.04, 12.44, 5.61], [8.34, 7.01, 2.12], [13.49, 11.81, 10.23], [9.18, 9.47, 5.1], [0.53, 0.66, 9.16], [3.92, 5.82, 7.45], [6.45, 9.83, 11.14], [13.9, 5.02, 12.87], [13.74, 10.39, 7.04], [14.33, 8.32, 9.88], [1.37, 4.48, 9.61], [6.68, 3.57, 11.94]], "Se": [[3.9, 2.3, 13.51], [6.28, 5.66, 7.38], [0.98, 10.47, 10.02], [2.12, 2.74, 0.6], [8.75, 4.58, 12.69], [11.54, 0.89, 8.96], [1.0, 7.42, 7.95], [10.15, 3.09, 3.8], [6.96, 7.32, 0.11], [9.43, 10.21, 2.72], [13.2, 12.58, 7.96], [12.0, 5.72, 11.66], [2.79, 13.33, 11.91], [12.42, 3.22, 0.59], [7.14, 1.17, 1.31], [6.61, 2.72, 5.13], [2.12, 9.63, 0.57], [13.41, 0.49, 5.3], [5.43, 4.04, 14.0], [7.25, 4.86, 2.31], [8.8, 14.27, 4.16], [1.34, 5.79, 11.64], [1.81, 2.95, 6.73], [8.27, 10.38, 12.73], [4.79, 8.11, 2.2], [14.29, 13.91, 11.1], [9.07, 7.29, 9.17], [0.34, 4.11, 3.29], [12.44, 8.96, 8.51], [10.51, 6.23, 1.37], [3.48, 12.63, 3.68], [10.22, 1.7, 12.98], [6.13, 11.96, 10.08], [13.58, 10.73, 13.71], [3.78, 4.89, 9.66], [12.1, 10.63, 5.28], [12.78, 5.11, 8.64], [4.83, 10.12, 12.91], [4.18, 7.78, 12.78], [10.41, 7.4, 5.11], [9.75, 3.75, 7.09], [11.17, 14.08, 12.99], [1.31, 2.31, 10.78], [9.72, 12.73, 7.23], [11.46, 9.18, 2.11], [7.02, 8.4, 4.98]], "Te": [[11.93, 8.94, 12.78], [5.8, 13.67, 6.43], [6.84, 0.53, 8.63], [10.4, 10.72, 11.32], [1.92, 13.14, 14.39], [8.74, 9.85, 8.53], [12.72, 4.41, 6.2], [8.45, 7.21, 12.63], [13.32, 1.91, 3.12], [3.39, 10.79, 5.57], [2.74, 13.83, 8.54], [1.56, 9.12, 4.37], [14.27, 12.2, 2.44], [11.82, 3.19, 10.26], [4.52, 3.35, 3.71], [0.55, 13.1, 4.95], [6.76, 6.49, 9.8], [2.88, 1.54, 4.91], [9.99, 1.02, 6.87], [9.18, 4.05, 9.51], [0.56, 1.02, 14.23], [3.22, 6.99, 3.88], [5.72, 12.32, 2.42], [7.78, 1.12, 12.14], [11.83, 13.6, 2.68], [4.89, 0.04, 0.69], [10.05, 3.67, 1.22], [14.11, 6.99, 0.09], [3.4, 8.39, 8.12], [4.36, 1.53, 9.19], [5.36, 13.2, 12.25], [10.37, 12.78, 0.49], [6.35, 9.68, 7.13]]}}, "density": {"method": "The volume that VASP's r²SCAN+rVV10 gave after the learned potential's quench.", "known_error": "It was about 4% under the measured density in 32 chalcogenide glasses and films.", "g_per_cm3": 4.96}, "thermal_conductivity": {"method": "Calculated by the harmonic theory of Allen and Feldman, in r²SCAN+rVV10 without spin, by our plane-wave PAW DFT code. That relaxed the cell's atoms again at its volume, to 0.003 eV/Å, and found its force constants by perturbation theory, at 300 eV and Γ. They were interpolated to 4×4×4 wavevectors, with the long-ranged forces of the Born charges. A mode's diffusivity sums its couplings to the others by the heat flux, and we gave that sum's delta function a Gaussian's standard deviation of 0.31 meV, which is four spacings of the lower half of the modes. The modes have Bose–Einstein statistics, and the structure is frozen at every temperature. Anharmonicity, the long free paths of sound waves, any electrons' heat and a film's interfaces are left out.", "known_error": "It usually reads low, and it failed its check on changes. For about 35 chalcogenide glasses and films at room temperature, it gave a median of about 0.75 of the measured value, and 0.6 to 1.15 for eight in ten. Most bulk selenides read about 0.7, as did Ge₂Sb₂Te₅, the best-measured film, while one laboratory's films and two Te-rich glasses mostly read high. It followed the changes among bulk Ge–Ga–Se glasses, but among like tellurides it did worse than assuming none. Other temperatures are unchecked, and many such glasses soften or crystallise below 600 K.", "at_300_k_w_per_m_k": 0.141, "along_x_y_and_z_at_300_k_w_per_m_k": [0.144, 0.142, 0.137], "by_temperature_w_per_m_k": {"100 K": 0.131, "150 K": 0.137, "200 K": 0.139, "250 K": 0.14, "300 K": 0.141, "400 K": 0.141, "500 K": 0.142, "600 K": 0.142}}, "dielectric_response": {"method": "Perturbation theory in r²SCAN+rVV10 by our DFT code, on one shifted k-point, with the ions' part from the harmonic modes at Γ. One soft mode can dominate that part in a cell.", "known_error": "These weren't checked against measurements, and defect levels in a quenched cell's gap can inflate them. In 99 chalcogenide cells the electronic constant was a median 6% above that of a method in VASP, and the static one 9%. In this cell, the program warned that the k-points may be too few for this response.", "electronic_dielectric_constant": 12.3, "static_dielectric_constant": 21.3, "mean_born_charges_e": {"As": 1.92, "Se": -1.13, "Te": 0.53}}, "run_times": ["r²SCAN+rVV10 relaxation, perturbation theory with a field and Allen–Feldman sums in our DFT code (97 atoms): 1,011 s on 16 vCPUs (AMD EPYC)."]}